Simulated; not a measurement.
{"formula": "RbIO4", "space_group": "I4_1/a", "property": "lattice thermal conductivity", "of": {"temperature_K": 300}, "method": {"name": "the phonons' Boltzmann equation with three-phonon, four-phonon and isotope scattering, and wave-like tunnelling between branches, on forces from r²SCAN", "program": "The DFT code, phono3py 4.13 and FourPhonon 1.3, with our own scripts for the force constants", "known_error": "In our test of r²SCAN near 300 K on 7 crystals with such strongly damped phonons, it was typically a factor of 1.4 from the measured value, and mostly too low."}, "notes": ["The conductivity is a mean over directions, for the perfect lattice as it is at 0 K, whether or not that survives to this temperature.", "The force constants were fitted to the forces in 118 randomly displaced supercells, with Born charges found by perturbation theory with r²SCAN.", "The strongest bonds set the cubic forces' share, which says little of a loosely held atom.", "The carriers' medians are weighted by the heat that each mode carries, and that of the free path needn't be the product of the other two. These medians follow whichever modes still carry the heat, so more scattering can raise them.", "Branches are counted from the lowest at each wavevector.", "The phonons' mesh has 810 wavevectors, and a listed mode's share of the heat is that of all its equivalent wavevectors together. The modes nearest Γ also stand for the longer waves that the mesh misses, so their shares, and those of the lowest frequencies, depend on the mesh. The four-phonon rates are sampled at random, so the lifetime and share of a mode that is scattered mostly that way can be far off.", "Tunnelling between branches is in the conductivity, and is left out of the shares of the heat and of the medians.", "Wavevectors q are in the reciprocal axes of the conventional cell.", "The values leave out spin–orbit coupling.", "The remaining notes are on the crystal's structure and ground state.", "The gap in r²SCAN is typically 20 to 30% too narrow, by our tests."], "caution": "Some of these results are doubtful; see the notes after them.", "values": {"conductivity_W_per_m_K": 0.92, "conductivity_by_axis_W_per_m_K": {"a": 0.96, "b": 0.96, "c": 0.85}, "isotopically_pure_conductivity_W_per_m_K": 0.92, "conductivity_in_100_nm_grains_W_per_m_K": 0.82, "conductivity_by_axis_within_one_100_nm_grain_W_per_m_K": {"a": 0.85, "b": 0.85, "c": 0.76}, "frequency_below_which_heat_is_carried_in_100_nm_grains_cm-1": {"50%": 37, "90%": 96}, "percent_of_heat_by_the_lowest_three_branches_in_100_nm_grains": 72, "lattice_thermal_diffusivity_mm2_per_s": 0.54, "isochoric_heat_capacity_MJ_per_m3_K": 1.72, "heat_carriers": {"median_free_path_nm": 7.7, "median_speed_km_per_s": 1.6, "median_lifetime_ps": 4.3, "percent_of_heat_capacity_that_carries_half_the_heat": 1.5}, "frequency_below_which_heat_is_carried_cm-1": {"50%": 35, "90%": 88}, "percent_of_heat_by_frequency_cm-1": {"0 to 50": 74, "50 to 100": 18, "100 to 150": 2, "150 to 200": 0, "200 to 250": 0, "250 to 300": 3, "over 300": 2}, "percent_of_heat_by_branch": {"1": 29, "2": 22, "3": 25, "4": 4, "5": 3, "6": 2, "7 to 36": 15}, "modes_that_carry_the_most_heat": [{"branch": 3, "at": "q = (1/9, 0, 0)", "equivalent_wavevectors": 4, "frequency_cm-1": 19, "speed_km_per_s": 3.1, "lifetime_ps": 22, "percent_of_heat": 5.1}, {"branch": 3, "at": "q = (1/9, 0, 1/5)", "equivalent_wavevectors": 8, "frequency_cm-1": 24, "speed_km_per_s": 2.9, "lifetime_ps": 11, "percent_of_heat": 3.6}, {"branch": 1, "at": "q = (1/9, 1/9, 0)", "equivalent_wavevectors": 4, "frequency_cm-1": 11, "speed_km_per_s": 1.7, "lifetime_ps": 43, "percent_of_heat": 2.7}, {"branch": 1, "at": "q = (1/9, 0, 1/5)", "equivalent_wavevectors": 8, "frequency_cm-1": 12, "speed_km_per_s": 1.4, "lifetime_ps": 26, "percent_of_heat": 2.2}, {"branch": 2, "at": "q = (1/9, 0, 0)", "equivalent_wavevectors": 4, "frequency_cm-1": 12, "speed_km_per_s": 2.3, "lifetime_ps": 16, "percent_of_heat": 2.0}, {"branch": 3, "at": "q = (0, 0, 1/5)", "equivalent_wavevectors": 2, "frequency_cm-1": 15, "speed_km_per_s": 2.8, "lifetime_ps": 26, "percent_of_heat": 2.0}, {"branch": 1, "at": "q = (1/9, 0, 0)", "equivalent_wavevectors": 4, "frequency_cm-1": 11, "speed_km_per_s": 1.8, "lifetime_ps": 26, "percent_of_heat": 1.9}, {"branch": 3, "at": "q = (1/9, 1/9, 1/5)", "equivalent_wavevectors": 8, "frequency_cm-1": 32, "speed_km_per_s": 2.9, "lifetime_ps": 5.9, "percent_of_heat": 1.8}], "heat_capacity_weighted_anharmonic_linewidth_percent_of_frequency": 5.4, "that_linewidth_without_four_phonon_scattering_percent": 3.0, "cubic_forces_at_classical_thermal_displacements_percent_of_harmonic": 18, "four_phonon_percent_of_heat_carrying_phonons_scattering": 17, "tunnelling_percent_of_conductivity": 22}, "structure": {"origin_choice": 2, "cell": {"a": 5.954, "c": 12.894}, "sites": [["Rb", "4a", 0, 0.25, 0.125], ["I", "4b", 0, 0.25, 0.625], ["O", "16f", 0.1263, 0.0386, 0.7027]], "relaxed_in": "r²SCAN", "starting_structure": "a measured one from the Crystallography Open Database"}, "ground_state": {"method": "r²SCAN", "program": "dft", "energy_above_hull_meV_per_atom": 93, "magnetic_order": "none"}, "notes_on_the_results": {"notes": ["The conductivity would be 23% higher without four-phonon scattering, and unchanged in the relaxation-time approximation.", "Our own correction for the longest sound waves, which phono3py's mesh samples poorly, gives 9% of the conductivity.", "The grains' walls are taken to scatter every phonon. The conductivity in grains includes 0.20 W/(m K) of tunnelling, which was calculated again with the walls' scattering added to the modes' widths. The values by axis within one grain include tunnelling.", "Tunnelling isn't calculated again for the mean values without four-phonon scattering and with one isotope of each element, but is held at 0.20 W/(m K).", "By the fitted force constants, the lowest optical mode at Γ is 54 cm⁻¹, moving the atoms mostly along c, with 53% of its kinetic energy on I, 28% on Rb and 19% on O; and the lowest mode of the waves that double the cell, at the zone-boundary point q = (0, 0, 1), is 36 cm⁻¹, moving the atoms mostly perpendicular to c, with 43% of its kinetic energy on I, 29% on Rb and 28% on O. Under 40 cm⁻¹ the fit can be off by tens of cm⁻¹, and can hide a weak instability. A mode can be low because its atoms are heavy, so these shares needn't show which atom is held most loosely.", "At 300 K its phonons are strongly damped. Heat then also shifts their frequencies, which is left out, and can change the value by a third or more.", "A separate calculation of its harmonic spectrum, by frozen waves, found no imaginary mode at its own wavevectors."]}, "run_times": {"this_property": ["Drawing of randomly displaced supercells: 2 s on 4 vCPUs (AMD EPYC).", "r²SCAN single point, 80 runs: from 6 s (60 atoms, 4 k-points) to 14 s (60 atoms, 9 k-points) on 16 vCPUs (AMD EPYC), summing to 12 min.", "r²SCAN single point, 42 runs: from 12 s (48 atoms, 2 k-points) to 22 s (36 atoms, 2×2×2 k-mesh) on 4 vCPUs (AMD EPYC), summing to 13 min.", "r²SCAN DFPT permittivity and Born charges with their ground state (12 atoms, 36 k-points, further k-points of its own for the field's response): 13 s on 16 vCPUs (AMD EPYC).", "phono3py and FourPhonon, phonon Boltzmann transport with three-phonon scattering and randomly sampled four-phonon processes, after a fit of force constants to given forces (12 atoms, 810 three-phonon q-points): 2.7 min on 16 vCPUs (AMD EPYC).", "Together these used 4.9 vCPU-hours."]}}